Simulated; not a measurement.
{"formula": "CrTi3Sn2(PO4)6", "space_group": "R3", "property": "refractive index and optical absorption", "method": {"name": "r²SCAN+U by independent particles, moved to HSE06's gap, without excitons, local fields, phonons or spin–orbit coupling", "program": "dft", "known_error": "We have no test on magnets, and in our tests on 54 other crystals with direct gaps over 1.2 eV, it missed the refractive index measured below the gap by 3% on average."}, "notes": ["HSE06 can hold up moments and open a false gap in a compound that is really a metal, as many with one d electron or a mixed valence are.", "The onsets share the error of HSE06's gap. In our tests on 44 magnetic insulators of 3d metals, HSE06 missed the measured gap, mostly an edge of absorption, by 0.7 eV on average, and was usually too wide.", "Coordinates of k are in the reciprocal axes of the conventional cell.", "The remaining notes are on the crystal's structure and ground state.", "In our tests on oxides, the gap in r²SCAN with a U missed measured ones by 0.5 eV on average, and was about as often too wide as too narrow.", "r²SCAN+U can choose the wrong magnetic order, or give one to a crystal that really has none."], "caution": "Some of these results are doubtful; see the notes after them.", "structure": {"cell": {"a": 8.419, "c": 22.997}, "sites": [["Cr", "3a", 0, 0, 0.006], ["Ti", "3a", 0, 0, 0.2047], ["Ti", "3a", 0, 0, 0.5061], ["Ti", "3a", 0, 0, 0.7056], ["Sn", "3a", 0, 0, 0.3692], ["Sn", "3a", 0, 0, 0.8726], ["P", "9b", 0.0003, 0.7096, 0.6035], ["P", "9b", 0.0073, 0.2851, 0.101], ["O", "9b", 0.0249, 0.8243, 0.5479], ["O", "9b", 0.0773, 0.2207, 0.05], ["O", "9b", 0.0603, 0.2181, 0.7571], ["O", "9b", -0.0153, 0.8075, 0.2569], ["O", "9b", 0.1654, 0.7222, 0.3227], ["O", "9b", 0.1455, 0.4777, 0.8249], ["O", "9b", 0.1579, 0.4914, 0.1097], ["O", "9b", 0.1921, 0.7262, 0.6117]], "relaxed_in": "r²SCAN+U (U = 1 eV on Cr and 1.4 eV on Ti)", "starting_structure": "a calculated one from the Materials Project"}, "values": {"refractive_index_at_long_wavelengths": 1.96, "electronic_permittivity": 3.86, "refractive_index_at_589_nm": 1.86, "refractive_index_at_589_nm_by_polarisation": {"across c": 1.9, "along c": 1.78}, "birefringence_at_long_wavelengths": 0.305, "birefringence_at_589_nm": 0.119, "abbe_number": null, "onset_of_direct_absorption_at_1_per_μm_eV": 1.24, "onset_above_band_gap_eV": 0.0, "onset_of_direct_absorption_at_10_per_μm_eV": 1.24, "direct_absorption_at_589_nm_per_μm": 0, "efficiency_of_an_ideal_solar_cell_0.5_μm_thick_by_direct_absorption_percent": 9.1}, "ground_state": {"method": "r²SCAN+U", "program": "dft", "energy_above_hull_meV_per_atom": 7, "magnetic_order": "ferromagnetic", "kind_of_order_is_decided_in_this_method": false}, "notes_on_the_results": {"notes": ["Every transition is moved up by 0.79 eV, which makes the least direct gap 1.24 eV, as in HSE06. That is also its band gap.", "The transition across r²SCAN+U's least direct gap, at the zone-boundary point k = (0, 0.5, 1), is weak: its Kane energy 2|p|²/m is 0.03 eV, as a mean over polarisations (0.00 across c and 0.09 along c). No transition at that point up to 3.0 eV higher has a mean Kane energy of 1 eV. But absorption is strong just above that gap, so the transition across the least direct gap doesn't describe the edge.", "Some polarisation reaches 1 per μm at 1.24 eV, and at 1.48 eV all of them do, a spread of 0.24 eV. By axis, it is first reached at 1.48 eV across c and 1.24 eV along c. In between, the strongest absorption falls back to 1.2 per μm, at 1.42 eV.", "Up to 8 eV, the mean ε₂, smoothed, has peaks of 2.4 at 5.0 eV and 3.4 at 6.6 eV.", "The mean index rises by 0.1101 from 656 to 486 nm, for an Abbe number of 7.8, which doesn't count, since the crystal absorbs at or near those wavelengths.", "Sunlight (AM1.5G) offers 38.1 mA/cm² above the band gap of 1.24 eV, of which a film 500 nm thick on a mirror, with no reflection at its front, absorbs 10.9. With only the radiative loss of a perfect absorber with that gap, a film's efficiency would be 9.1%. That is as uncertain as the absorption near the edge.", "The shift exceeds the gap that it corrects, so the strength of the absorption near the edge is uncertain. Where that absorption is strong, the index is uncertain too, even at long wavelengths. In a magnet one shift for all transitions is crude, and those within an ion's own shell, which colour many such crystals, are missing.", "The remaining notes are on the crystal's structure and ground state.", "The crystal's relaxation moved far from the starting structure.", "Started from a learned potential's guess instead, DFT relaxes the crystal into another form, with space group R3 and 13.20 Å³ per atom, which is 5 meV per atom lower.", "Another structure of this formula, one from the Materials Project in space group R3 too but with its atoms arranged differently, lies 5 meV per atom below the crystal.", "The magnetic order is undecided, since the lowest states are too close to rank with confidence."]}, "run_times": {"this_property": ["HSE06 single point with band energies (36 atoms, 16 k-points, bands at 3 k-points, spin-polarised): 2.8 min on 16 vCPUs (AMD EPYC).", "r²SCAN+U single point with independent-particle optics, 2 runs (36 atoms, 98 k-points, spin-polarised): 1.9 min (1 k-point for the optics, 61 empty bands) and 23 min (123 empty bands) on 16 vCPUs (AMD EPYC).", "Together these used 7.5 vCPU-hours."]}}